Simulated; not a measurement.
{"formula": "Ni2RhGa", "space_group": "I-4m2", "property": "relaxed structure and formation energy", "method": {"name": "r²SCAN", "program": "dft", "known_error": "On magnetic metals in our tests, it missed measured formation enthalpies by 0.08 eV per atom and volumes by 2% on average. Its competing phases and elements may have used any of our builds. Put on one zero, their energies agreed within 0.13 meV per atom in nine of ten, but about one magnetic run in fifty ended in another state."}, "notes": ["A learned potential took the relaxation's first steps, and DFT finished it. No distortion of lower symmetry was looked for, except any that an order of spins or orbitals brings, so the crystal may be unstable against one.", "The hull is built from a list of measured and predicted phases of these elements, in the same method. Most of those were relaxed by a learned potential and then loosely by DFT, which in a few left the potential's cell as it was.", "In our tests the cohesive energies of 22 transition metals missed by 0.4 eV per atom on average, and a compound carries its elements' errors in proportion.", "The states at the Fermi level are averaged over about 0.1 eV.", "A label such as Ni1 counts that element's sites, in the structure's order.", "The formation energy is relative to ferromagnetic fcc Ni, fcc Rh and α-Ga.", "Our list of phases has no other structure of this formula, so none was compared.", "r²SCAN can give a metal moments that are too large, or that the real one lacks, and can choose the wrong order."], "structure": {"cell": {"a": 3.78, "c": 6.804}, "sites": [["Ni", "2a", 0, 0, 0], ["Ni", "2c", 0, 0.5, 0.25], ["Rh", "2b", 0, 0, 0.5], ["Ga", "2d", 0, 0.5, 0.75]], "relaxed_in": "r²SCAN", "before_relaxation": {"source": "a calculated one from the Open Quantum Materials Database", "space_group": "F-43m", "cell": {"a": 5.848}, "sites": [["Ni", "4a", 0, 0, 0], ["Ni", "4c", 0.25, 0.25, 0.25], ["Rh", "4b", 0.5, 0.5, 0.5], ["Ga", "4d", 0.75, 0.75, 0.75]]}}, "values": {"formation_energy_eV_per_atom": -0.31, "energy_above_hull_meV_per_atom": 59, "cohesive_energy_eV_per_atom": 4.71, "band_gap_eV": 0.0, "states_at_fermi_level_per_eV_per_atom": 0.62, "unenhanced_sommerfeld_coefficient_mJ_per_K2_per_mol_of_atoms": 1.46, "density_g_per_cm3": 9.91, "volume_Å3_per_atom": 12.15, "magnetic_order": "ferromagnetic", "kind_of_order_is_decided_in_this_method": true, "net_moment_μB_per_formula_unit": 1.58, "dimensions_of_bonding": 3, "is_polar": false, "nearest_neighbours_Å": {"Ni–Ga": 2.54, "Ni–Ni": 2.54, "Ni–Rh": 2.54}, "neighbours": {"Ni1": "4 Ni at 2.54 Å, 4 Ga at 2.54 Å and 4 Rh at 2.67 Å [cuboctahedron]", "Ni2": "4 Ni at 2.54 Å, 4 Rh at 2.54 Å and 4 Ga at 2.67 Å [cuboctahedron]", "Rh": "8 Ni (4 at 2.54 and 4 at 2.67 Å) and 4 Ga at 2.54 Å [cuboctahedron]", "Ga": "8 Ni (4 at 2.54 and 4 at 2.67 Å) and 4 Rh at 2.54 Å [cuboctahedron]"}, "shortest_distances_of_other_pairs_Å": {"Rh–Rh": 3.78, "Ga–Ga": 3.78}, "lowest_mixture_of_other_formulas": [{"formula": "NiRh6Ga5", "space_group": "Immm", "share_of_atoms": 0.5, "formation_energy_eV_per_atom": -0.647, "structure_is_from": "Alexandria"}, {"formula": "Ni", "share_of_atoms": 0.333}, {"formula": "Ni3Ga", "space_group": "Pm-3m", "share_of_atoms": 0.167, "formation_energy_eV_per_atom": -0.278, "structure_is_from": "the Materials Project"}], "energy_above_that_mixture_meV_per_atom": 59}, "notes_on_the_results": {"notes": ["The crystal's relaxation began in space group F-43m with 4 atoms in the primitive cell, and didn't keep that symmetry."]}, "run_times": {"relaxation_and_ground_state": ["The learned potential PET-OMat, first guess at the structure, which DFT may not use (4 atoms): 8 s on 4 vCPUs (AMD EPYC).", "r²SCAN single point, 11 runs: from 3 s (4 atoms, 6×6×6 k-mesh, spin-polarised) to 26 s (4 atoms, 4,500 k-points, spin-polarised) on 4 vCPUs (AMD EPYC), summing to 1.9 min.", "r²SCAN single point, 3 runs (16 atoms, spin-polarised): from 22 s (256 k-points, light settings) to 1.7 min (1,024 k-points) on 16 vCPUs (Intel Xeon), summing to 2.9 min.", "r²SCAN relaxation (4 atoms, 9×9×9 k-mesh, spin-polarised, 5 steps): 7 s on 4 vCPUs (AMD EPYC).", "r²SCAN relaxation, 3 runs (spin-polarised): from 17 s (4 atoms, 16×16×16 k-mesh, 4 steps) to 95 s (16 atoms, 1,024 k-points, 12 steps) on 16 vCPUs, summing to 3.2 min.", "r²SCAN single point with band energies (4 atoms, 4,500 k-points, bands at 392 k-points, spin-polarised): 23 s on 16 vCPUs (Intel Xeon).", "Together these used 1.9 vCPU-hours."]}}